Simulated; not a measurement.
{"material": "amorphous SiO₂/largely crystalline HfO₂ with an oxide layer of Ge", "family": "dipole layers between amorphous silica and largely crystalline hafnia", "design": {"dopant": "Ge", "codopant": null, "share": 50}, "added_cations_1e14_per_cm2": {"Ge": 7.26}, "method": "Learned potentials made this structure. NEP89 quenched the two films, and PET-MAD relaxed them, and then, with every mass set to 25 u, melted the middle of the stack at 5000 K, held it at 3200 K for 4.5 ps, cooled it to 1400 K in 9 ps and then to 100 K, and relaxed it. r²SCAN at 500 eV (PAW, Γ point, dipole correction) then relaxed it for up to 12 steps, towards 0.12 eV/Å. Atoms tagged 0 stayed where the potentials put them, and those tagged 2 moved as one body. The undoped stacks' and crystalline oxides' values were calculated beforehand in the DFT code, with the same PAW files. A threshold shift is the vacuum step of a blank, which is the same stack with a layer of HfO₂, less this stack's.", "check_against_measurements": "This method missed its check: for six elements, differences between mean shifts were 0.32 V off, where 0.25 was allowed and predicting no change gives 0.44. That supports a large change's direction, and not its size. The other quantities are unchecked. No measured shift was compared for Ge.", "limits": "There is no silicon channel, gate metal or fixed charge, and the layer was put at the interface by hand. The potentials have no explicit long-range electrostatics. PET-MAD's energies favour large dipoles more than r²SCAN's do, so it probably exaggerates differences between layers. The slab's free faces can set its gap. The melt's height is fixed by an assumed volume for each oxide, which the added thickness mostly repeats.", "note": "This is one small glass. Its step scatters from glass to glass by 0.6 to 1.2 V, depending on the layer, so only the mean of many is a prediction. A state's shares are as the DFT code divides it among the atoms, and another division would give other shares.", "zero_of_the_shifts": "The blank only adds HfO₂ to HfO₂, which should shift nothing, yet its vacuum step lies 0.26 ± 0.05 V from that of the stack with no layer, for an unknown cause. So the zero of these shifts is unsure by about that much, and those from the blank were mostly more negative than the measured ones.", "threshold_shift_of_all_cells_V": {"mean": 0.011, "standard_error": 0.078, "cells": 122, "mean_from_the_stack_with_no_layer": 0.277}, "r2SCAN": {"vacuum_step_hafnia_less_silica_eV": -2.19, "slab_gap_eV": 4.125, "highest_filled_state_shares": {"Si": 0.0, "O": 0.95, "Hf": 0.03, "Ge": 0.02}, "lowest_empty_state_shares": {"Si": 0.0, "O": 0.46, "Hf": 0.45, "Ge": 0.09}, "threshold_shift_V": -0.115, "largest_force_left_eV_per_angstrom": 0.054, "dopants": {"Ge": {"effective_coordination_number": 3.95, "oxygen_bond_angstrom": 1.751, "share_of_its_oxygens_on_Si": 0.36, "share_of_its_oxygens_on_Hf": 0.4}}, "Si_O_Si_bridges": 43, "oxygens_on_one_Si": 10, "O_O_bonds": 0}, "structure_from_the_learned_potentials": {"cell_angstrom": [10.5, 10.5, 29.0], "elements": "Si O Si Si Si O O Si O O Si O O O O O Si O Si O O O O Si O Si Si O O O O Si O O O Si Si Si O O O Si Si Si Si O Si O O O O O O Si O O Si O O O O O O O O O Si O O Si O O Hf Hf O O O O Hf O Hf O O O O O O O Hf O O O O Hf Hf O O O Hf Hf O O Hf Hf O O O Hf O O O O O O O Hf Hf O Hf O O O O O O O O Hf O Hf O Hf Hf O O Hf O Hf O Hf O Hf Hf O O O Ge Ge O O Ge O O O Ge Ge Ge O O O O O O O Ge O Ge O", "tags": "000101000001100001110101011000110100001110110110101011000011010011101011212221211122111211212222122122212211221122212211112211121211211221221111111111111111111111111111", "positions_angstrom": [[4.517, 4.554, 6.096], [3.075, 4.313, 6.789], [4.161, 9.939, 6.113], [8.137, 4.089, 12.77], [8.043, 7.101, 6.178], [4.293, 0.977, 10.133], [4.951, 3.144, 5.439], [3.866, 0.668, 8.594], [1.1, 3.578, 8.456], [8.564, 9.489, 8.544], [5.426, 1.963, 6.456], [8.21, 0.971, 10.313], [9.663, 4.588, 12.891], [9.339, 2.092, 8.184], [1.422, 2.11, 6.348], [8.844, 5.83, 5.582], [1.598, 0.598, 6.929], [6.697, 9.472, 10.394], [4.354, 2.44, 10.888], [5.326, 5.332, 17.954], [9.036, 8.365, 6.24], [3.095, 5.85, 10.345], [6.899, 2.22, 7.022], [7.392, 0.375, 15.584], [2.257, 0.732, 8.407], [3.916, 6.718, 11.455], [8.21, 9.882, 10.047], [7.51, 6.721, 7.676], [4.508, 1.939, 7.81], [8.569, 0.456, 6.287], [8.877, 0.974, 15.35], [10.191, 9.816, 12.197], [5.689, 4.797, 7.202], [0.647, 5.109, 10.572], [2.621, 10.382, 5.893], [6.006, 6.187, 7.975], [9.541, 4.578, 6.297], [8.461, 1.982, 6.802], [2.98, 7.231, 12.643], [4.591, 8.065, 10.884], [9.359, 9.183, 10.952], [9.264, 9.726, 7.077], [2.202, 4.59, 10.88], [0.404, 5.308, 12.213], [1.624, 3.633, 6.903], [9.748, 3.091, 10.382], [9.12, 1.883, 11.265], [5.227, 0.574, 5.641], [7.446, 4.872, 11.529], [0.638, 4.596, 6.038], [0.352, 6.855, 12.632], [5.017, 7.252, 7.254], [6.862, 7.988, 12.71], [1.562, 7.854, 13.064], [9.304, 4.631, 7.931], [4.519, 5.859, 5.104], [5.155, 7.275, 5.627], [0.322, 10.137, 7.122], [7.247, 9.285, 15.229], [4.718, 2.234, 12.443], [6.736, 7.377, 5.244], [3.703, 1.613, 14.852], [4.384, 8.617, 5.206], [4.37, 9.854, 7.752], [10.233, 0.931, 11.98], [5.967, 5.938, 9.558], [5.99, 4.95, 10.843], [8.979, 3.137, 5.781], [5.029, 5.643, 11.964], [10.008, 3.449, 8.816], [2.917, 3.172, 10.599], [5.49, 3.482, 10.361], [3.65, 2.946, 22.375], [1.652, 6.135, 19.778], [8.893, 1.535, 21.89], [3.652, 1.573, 23.85], [1.903, 4.063, 22.073], [4.999, 10.252, 19.047], [0.151, 2.949, 22.371], [7.176, 2.819, 20.229], [5.563, 1.469, 19.803], [4.911, 10.03, 12.906], [5.398, 1.535, 21.889], [3.648, 6.833, 23.82], [8.873, 3.124, 18.312], [0.125, 7.857, 20.285], [3.595, 9.989, 16.628], [1.905, 9.32, 22.061], [5.309, 6.623, 19.742], [2.198, 10.112, 19.066], [7.15, 4.394, 23.894], [1.65, 4.447, 18.486], [3.647, 4.391, 23.896], [0.154, 8.203, 22.342], [5.398, 5.541, 23.459], [8.899, 4.06, 22.079], [6.978, 8.032, 20.248], [3.656, 9.629, 23.88], [8.903, 0.279, 23.467], [0.319, 9.249, 18.727], [5.398, 4.061, 22.083], [0.152, 4.394, 23.888], [7.153, 8.2, 22.346], [3.604, 3.831, 18.244], [0.15, 6.833, 23.813], [5.396, 6.788, 21.867], [3.604, 2.426, 20.146], [8.769, 6.949, 19.807], [5.408, 9.318, 22.064], [1.903, 6.793, 21.863], [0.592, 8.891, 16.8], [2.647, 1.993, 17.71], [7.148, 1.575, 23.851], [0.155, 9.631, 23.88], [0.152, 1.574, 23.84], [9.077, 1.588, 19.712], [3.654, 8.201, 22.343], [7.148, 6.834, 23.822], [7.105, 4.033, 18.443], [3.817, 7.96, 20.208], [3.576, 4.491, 16.342], [9.373, 9.357, 13.522], [8.894, 6.79, 21.864], [7.157, 9.63, 23.885], [3.353, 7.285, 16.579], [3.601, 5.342, 19.775], [0.028, 0.195, 20.209], [1.902, 5.541, 23.452], [8.536, 6.871, 14.677], [7.148, 2.947, 22.376], [0.236, 2.737, 20.249], [6.899, 9.386, 18.504], [8.9, 5.541, 23.454], [7.399, 0.345, 19.797], [7.212, 5.556, 19.706], [5.405, 0.279, 23.468], [1.906, 1.537, 21.888], [10.352, 4.533, 17.418], [8.903, 9.318, 22.062], [1.906, 0.279, 23.465], [10.192, 0.785, 17.944], [1.742, 1.44, 19.738], [3.618, 8.858, 18.246], [5.491, 7.903, 18.108], [7.037, 0.361, 17.153], [5.84, 6.309, 15.367], [2.814, 0.962, 16.208], [1.468, 7.494, 16.248], [7.398, 4.308, 14.191], [1.879, 4.637, 12.516], [5.763, 8.996, 11.774], [1.203, 9.255, 12.315], [0.088, 3.065, 16.178], [8.171, 2.518, 12.41], [8.012, 8.374, 13.964], [10.304, 1.358, 16.252], [4.514, 5.947, 16.417], [8.109, 5.08, 16.856], [1.234, 0.704, 15.515], [5.488, 2.782, 18.256], [6.424, 1.242, 14.614], [0.569, 6.021, 16.353], [10.126, 5.604, 19.233], [8.796, 8.49, 18.464], [7.476, 5.644, 15.308], [1.662, 8.04, 14.623], [4.928, 1.088, 13.733], [1.847, 7.57, 18.471]]}, "structure_after_r2SCAN": {"cell_angstrom": [10.5, 10.5, 29.0], "elements": "Si O Si Si Si O O Si O O Si O O O O O Si O Si O O O O Si O Si Si O O O O Si O O O Si Si Si O O O Si Si Si Si O Si O O O O O O Si O O Si O O O O O O O O O Si O O Si O O Hf Hf O O O O Hf O Hf O O O O O O O Hf O O O O Hf Hf O O O Hf Hf O O Hf Hf O O O Hf O O O O O O O Hf Hf O Hf O O O O O O O O Hf O Hf O Hf Hf O O Hf O Hf O Hf O Hf Hf O O O Ge Ge O O Ge O O O Ge Ge Ge O O O O O O O Ge O Ge O", "tags": "000101000001100001110101011000110100001110110110101011000011010011101011212221211122111211212222122122212211221122212211112211121211211221221111111111111111111111111111", "positions_angstrom": [[4.517, 4.554, 6.096], [3.075, 4.313, 6.789], [4.161, 9.939, 6.113], [8.078, 4.136, 12.786], [8.043, 7.101, 6.178], [4.258, 1.013, 10.14], [4.951, 3.144, 5.439], [3.866, 0.668, 8.594], [1.1, 3.578, 8.456], [8.564, 9.489, 8.544], [5.426, 1.963, 6.456], [8.169, 1.0, 10.325], [9.6, 4.638, 12.948], [9.339, 2.092, 8.184], [1.422, 2.11, 6.348], [8.844, 5.83, 5.582], [1.598, 0.598, 6.929], [6.627, 9.526, 10.348], [4.28, 2.484, 10.883], [5.067, 5.507, 17.995], [9.036, 8.365, 6.24], [3.039, 5.895, 10.422], [6.899, 2.22, 7.022], [7.202, 0.467, 15.588], [2.257, 0.732, 8.407], [3.872, 6.768, 11.511], [8.162, 9.911, 10.034], [7.51, 6.721, 7.676], [4.508, 1.939, 7.81], [8.569, 0.456, 6.287], [8.677, 1.094, 15.401], [10.131, 9.847, 12.215], [5.689, 4.797, 7.202], [0.598, 5.148, 10.634], [2.621, 10.382, 5.893], [6.006, 6.187, 7.975], [9.541, 4.578, 6.297], [8.461, 1.982, 6.802], [2.946, 7.276, 12.72], [4.517, 8.115, 10.909], [9.277, 9.216, 10.986], [9.264, 9.726, 7.077], [2.15, 4.629, 10.94], [0.36, 5.336, 12.275], [1.624, 3.633, 6.903], [9.73, 3.11, 10.384], [9.082, 1.917, 11.274], [5.227, 0.574, 5.641], [7.412, 4.9, 11.522], [0.638, 4.596, 6.038], [0.322, 6.879, 12.708], [5.017, 7.252, 7.254], [6.816, 8.096, 12.67], [1.516, 7.907, 13.103], [9.304, 4.631, 7.931], [4.519, 5.859, 5.104], [5.155, 7.275, 5.627], [0.322, 10.137, 7.122], [7.108, 9.392, 15.186], [4.584, 2.304, 12.453], [6.736, 7.377, 5.244], [3.521, 1.672, 14.835], [4.384, 8.617, 5.206], [4.37, 9.854, 7.752], [10.184, 0.96, 11.997], [5.936, 5.963, 9.561], [5.948, 4.992, 10.854], [8.979, 3.137, 5.781], [5.01, 5.705, 11.986], [10.008, 3.449, 8.816], [2.847, 3.218, 10.596], [5.432, 3.523, 10.389], [3.366, 3.104, 22.443], [1.386, 6.3, 19.829], [8.609, 1.693, 21.958], [3.368, 1.732, 23.918], [1.619, 4.222, 22.141], [4.739, 10.43, 19.106], [-0.133, 3.107, 22.438], [6.884, 3.002, 20.297], [5.277, 1.65, 19.866], [4.839, 10.103, 12.89], [5.114, 1.693, 21.957], [3.364, 6.992, 23.888], [8.61, 3.299, 18.388], [-0.141, 8.024, 20.347], [3.315, 10.139, 16.697], [1.621, 9.479, 22.129], [5.042, 6.79, 19.804], [1.932, 10.276, 19.148], [6.866, 4.552, 23.962], [1.376, 4.609, 18.534], [3.363, 4.55, 23.963], [-0.13, 8.362, 22.409], [5.114, 5.7, 23.527], [8.615, 4.219, 22.146], [6.714, 8.2, 20.322], [3.372, 9.788, 23.947], [8.619, 0.437, 23.535], [0.058, 9.407, 18.76], [5.114, 4.22, 22.151], [-0.132, 4.552, 23.956], [6.869, 8.358, 22.414], [3.329, 3.993, 18.272], [-0.134, 6.992, 23.881], [5.112, 6.947, 21.935], [3.32, 2.587, 20.204], [8.505, 7.126, 19.876], [5.124, 9.476, 22.132], [1.619, 6.952, 21.931], [0.386, 9.053, 16.832], [2.414, 2.154, 17.72], [6.864, 1.734, 23.919], [-0.129, 9.79, 23.947], [-0.132, 1.733, 23.908], [8.806, 1.762, 19.77], [3.37, 8.359, 22.411], [6.864, 6.992, 23.89], [6.841, 4.2, 18.492], [3.549, 8.121, 20.275], [3.332, 4.63, 16.371], [9.329, 9.398, 13.559], [8.61, 6.948, 21.932], [6.873, 9.789, 23.953], [3.136, 7.415, 16.675], [3.336, 5.509, 19.814], [-0.258, 0.355, 20.256], [1.618, 5.7, 23.52], [8.346, 6.954, 14.705], [6.864, 3.106, 22.444], [-0.041, 2.902, 20.325], [6.64, 9.557, 18.572], [8.616, 5.7, 23.522], [7.122, 0.541, 19.83], [6.952, 5.737, 19.741], [5.121, 0.438, 23.536], [1.622, 1.696, 21.956], [10.088, 4.717, 17.451], [8.619, 9.477, 22.13], [1.622, 0.438, 23.533], [9.979, 0.968, 17.998], [1.459, 1.602, 19.791], [3.364, 9.036, 18.318], [5.24, 8.075, 18.19], [6.788, 0.428, 17.144], [5.609, 6.371, 15.356], [2.597, 1.124, 16.214], [1.265, 7.65, 16.28], [7.279, 4.383, 14.178], [1.829, 4.651, 12.575], [5.693, 9.082, 11.745], [1.144, 9.28, 12.309], [-0.182, 3.233, 16.24], [8.144, 2.562, 12.428], [7.918, 8.472, 13.963], [10.09, 1.521, 16.294], [4.283, 6.081, 16.438], [7.838, 5.201, 16.869], [1.015, 0.896, 15.527], [5.223, 2.954, 18.315], [6.242, 1.349, 14.63], [0.338, 6.191, 16.394], [9.846, 5.789, 19.259], [8.538, 8.659, 18.527], [7.256, 5.732, 15.283], [1.563, 8.164, 14.661], [4.767, 1.153, 13.733], [1.582, 7.731, 18.532]]}, "run_times": ["melt and quench of 2 cells with the learned potential PET-MAD, 64 runs (168 atoms): 2,081 to 5,471 s each on 4 vCPUs (AMD EPYC, Intel Xeon).", "r²SCAN relaxation, 127 runs (168 atoms): 105 to 749 s each on 16 vCPUs (AMD EPYC, Intel Xeon).", "HSE06 single point, 4 runs (168 atoms): 431 to 1,491 s each on 16 vCPUs (AMD EPYC, Intel Xeon)."]}